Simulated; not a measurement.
{"formula": "Cs2CoPd3F12", "space_group": "P-1", "property": "electric field gradients and quadrupole couplings", "method": {"name": "r²SCAN+U (U = 2.3 eV on Co)", "program": "dft", "known_error": "In our tests on 74 crystals, none a known magnet or with a U, 83 quadrupole couplings lay typically 10% from the measured ones, but small ones can be far off, and in four salts with nearly degenerate d orbitals Fe's Mössbauer splittings were mostly 1.6 to 3 times too large."}, "notes": ["The gradients are for atoms at rest. Vzz is the tensor's principal value of largest size. A coupling is the size of eQVzz/h, for the isotope's tabulated quadrupole moment Q (Stone, IAEA, INDC(NDS)-0833, 2021). A site's number counts its element's sites in the structure's order.", "The gradients are those of the magnetic state, whose order, uneven filling of the orbitals or slight distortion can give a site a gradient or an asymmetry that the structure's symmetry forbids. Where it makes a site's atoms differ, the largest is given. An NQR line leaves out the hyperfine field of that order, which would split it.", "The remaining notes are on the crystal's structure and ground state.", "The crystal's structure is within 0.1 Å of space group C2/m.", "r²SCAN+U can choose the wrong magnetic order, or give one to a crystal that really has none.", "With a U, an order of the d orbitals can distort a crystal far more than it really does."], "caution": "Some of these results are doubtful; see the notes after them.", "values": {"sites": {"Cs": {"Vzz_1e21_V_per_m2": -3.87, "asymmetry": 0.11, "isotope": "133Cs", "quadrupole_coupling_size_MHz": 0.321, "highest_NQR_line_MHz": 0.069}, "Co": {"Vzz_1e21_V_per_m2": -8.51, "asymmetry": 0.71, "Vzz_axis": "at 83° to its shortest bond (to F)", "isotope": "59Co", "quadrupole_coupling_size_MHz": 86.4, "highest_NQR_line_MHz": 17.5}, "Pd1": {"Vzz_1e21_V_per_m2": null}, "Pd2": {"Vzz_1e21_V_per_m2": null}, "Pd3": {"Vzz_1e21_V_per_m2": null}, "F1": {"Vzz_1e21_V_per_m2": 9.03, "asymmetry": 0.5}, "F2": {"Vzz_1e21_V_per_m2": 16.7, "asymmetry": 0.24}, "F3": {"Vzz_1e21_V_per_m2": 17.6, "asymmetry": 0.24}, "F4": {"Vzz_1e21_V_per_m2": 15.9, "asymmetry": 0.45}, "F5": {"Vzz_1e21_V_per_m2": 14.8, "asymmetry": 0.23}, "F6": {"Vzz_1e21_V_per_m2": 16.1, "asymmetry": 0.47}}}, "structure": {"cell": {"a": 7.335, "b": 7.494, "c": 7.534, "alpha": 63.75, "beta": 60.94, "gamma": 60.84}, "sites": [["Cs", "2i", 0.1074, 0.6267, 0.6264], ["Co", "1a", 0, 0, 0], ["Pd", "1d", 0.5, 0, 0], ["Pd", "1e", 0.5, 0.5, 0], ["Pd", "1f", 0.5, 0, 0.5], ["F", "2i", 0.1526, 0.0865, 0.0833], ["F", "2i", 0.1866, 0.6888, 0.0769], ["F", "2i", 0.1902, 0.0734, 0.6889], ["F", "2i", 0.4084, 0.9288, 0.338], ["F", "2i", 0.4116, 0.3248, 0.3245], ["F", "2i", 0.4123, 0.3395, 0.9242]], "relaxed_in": "r²SCAN+U (U = 2.3 eV on Co)", "starting_structure": "a calculated one from the Alexandria database"}, "ground_state": {"method": "r²SCAN+U", "program": "dft", "energy_above_hull_meV_per_atom": 20, "magnetic_order": "ferrimagnetic"}, "notes_on_the_results": {"notes": ["In 10²¹ V/m², Vzz comes out as −6.35 (asymmetry 0.26) at Pd1, −17.4 (asymmetry 0.08) at Pd2 and −18.0 (asymmetry 0.36) at Pd3. That isn't given as a value, since it's what is left of large parts that cancel, on which our codes have disagreed.", "By Löwdin's projections, Co's d orbitals hold 7.13 electrons, and dxy + dx²−y² − (dxz + dyz)/2 − dz² is −0.42, with z along the axis of Vzz. These counts move charge from anions to cations, so they compare only between sites with like neighbours, and to about 0.03 electron. A positive imbalance makes Vzz more positive, but uneven p orbitals, which aren't counted, often outweigh it.", "The remaining notes are on the crystal's structure and ground state.", "The crystal's relaxation began in space group R-3m with 18 atoms in the primitive cell, and didn't keep that symmetry.", "The electrons with a U may settle in several states, and this is the lowest that a search found in this cell.", "The crystal has moments on Pd, which has no U, and in our tests on such compounds the gap in r²SCAN+U was typically a third of HSE06's."]}, "run_times": {"this_property": ["r²SCAN+U single point with electric field gradients (18 atoms, 144 k-points, spin-polarised): 83 s on 16 vCPUs (Intel Xeon).", "r²SCAN+U single point (18 atoms, 144 k-points, spin-polarised): 95 s on 16 vCPUs (Intel Xeon).", "Together these used 47 vCPU-minutes."]}}